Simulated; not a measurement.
{"formula": "Zn2GaTe4", "space_group": "I-42m", "property": "optical response and colour of a metal", "method": {"name": "r²SCAN+rVV10", "program": "dft", "known_error": "In our tests on 21 metals, its reflectance near 633 nm missed the measured one by 4 percentage points in the median, but by 19 to 28 in copper, TiN and AuAl₂, and in an earlier test by 38 in VN."}, "notes": ["The spectrum is that of independent particles, without local fields or spin–orbit coupling. The free electrons' damping isn't calculated, but taken as 0.1 eV. The transitions between bands are smeared by 0.1 eV, and their lifetimes, which would smooth peaks and dips, are left out.", "A reflectance is a flat surface's at normal incidence, and the colour is that of its mirror reflection in daylight. They and ε are means over polarisations. The film is free-standing and has that mean ε, and the sunlight is AM1.5G. The sphere is far smaller than the wavelength, and a value for a range is a mean over photon energy. The dip is the lowest clear local minimum from 390 to 750 nm, and its place is only rough.", "The lowest plasmon is taken as the first energy at which ε₁ rises through zero with an ε₂ under 2, or under 5 if that zero is sharp. The strongest peak of energy loss can lie far higher. Over 8 eV ε₁ often grazes zero, so the plasmon can be many eV wide, and another zero could have counted. Its energy hasn't been tested against measurement."], "structure": {"cell": {"a": 5.936, "c": 11.623}, "sites": [["Zn", "4d", 0, 0.5, 0.25], ["Ga", "2a", 0, 0, 0], ["Te", "8i", 0.231, 0.231, 0.3838]], "relaxed_in": "r²SCAN+rVV10", "starting_structure": "a calculated one from the Alexandria database"}, "values": {"unscreened_plasma_energy_of_free_electrons_eV": 3.04, "least_unscreened_plasma_energy_over_polarisations_eV": 2.95, "polarisation_of_plasmon_and_onset": "none, as they are those of the mean ε", "lowest_plasmon_eV": 15.28, "interband_onset_eV": null, "reflectance_percent": {"450 nm": 28, "550 nm": 22, "633 nm": 16, "650 nm": 15}, "permittivity_at_633_nm": {"ε1": 5.3, "ε2": 1.0}, "dip_in_reflectance": {"wavelength_nm": 410, "reflectance_percent": 26}, "interband_ε2": {"0.5 eV": 12, "0.75 eV": 10, "1 eV": 5.0, "1.25 eV": 3.0, "1.5 eV": 1.6, "2 eV": 0.83, "3 eV": 3.9, "5 eV": 13}, "colour_CIELAB": {"L*": 54, "a*": -7, "b*": -10, "C*": 13}, "sunlight_absorbed_by_an_opaque_piece_percent": 69, "daylight_through_a_10_nm_film_percent": 79, "width_of_hyperbolic_range_eV": 0.0, "absorption_of_a_small_sphere_in_water_um2_per_um3": {"400 to 700 nm": 5.1, "700 to 1350 nm": 16}, "mean_interband_ε2_from_800_to_2500_nm": 6.0}, "ground_state": {"method": "r²SCAN+rVV10", "program": "dft", "energy_above_hull_meV_per_atom": 90, "magnetic_order": "none"}, "notes_on_the_results": {"notes": ["The free electrons' plasma energy is 3.04 eV (3.0 across c and 3.2 along c). The mean ε₁ first rises through zero at 1.37 eV, but with an ε₂ of 2.7 that is too damped to count as a plasmon. With such a loss a zero counts only if its width is under a fifth of its energy, and this one's width is 0.50 eV. The lowest zero that is sharp, or has little loss, is the plasmon at 15.28 eV.", "Up to 8 eV, the mean ε₂ of the transitions between bands has local peaks of 5.5 at 2.7 eV and 15 at 4.7 eV. It is already over 1 at 0.3 eV, the lowest energy that is looked at, so no onset is given. But it falls under 1 higher up. Counting only energies below 5 eV, it stays there longest from 1.84 eV, and that stretch ends at 2.34 eV. A clear window, in which it stays under 1 just above the plasmon, is looked for only where the plasmon lies under 5 eV.", "Between 0.5 and 5 eV, a small sphere of it in water absorbs with its most prominent peak at 1.20 eV, where its cross-section for each volume is 29 μm² per μm³ and ε is −2.6 + 3.3i for the polarisation that absorbs most. By 5 eV that cross-section has risen further, to 37. The sphere's plasmon needs ε₁ near −3.5 and a small ε₂.", "From 5.11 eV to 5.47 eV, ε₁ is negative for one polarisation and positive for another. But to count as hyperbolic it has to be larger in size than ε₂ in both, and no such range is 0.05 eV wide. Within that stretch it comes nearest at 5.36 eV, where ε is −0.63 + 11i across c and 0.59 + 10i along c."]}, "run_times": {"this_property": ["r²SCAN+rVV10 single point with independent-particle optics (7 atoms, 288 k-points, 144-point k-mesh for the optics, 107 bands, k·p interpolation between the k-points): 2.2 min on 4 vCPUs (Intel Xeon)."]}}